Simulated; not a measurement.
{"formula": "KV(SO4)2", "space_group": "R-3", "property": "effective masses", "method": {"name": "r²SCAN+U without spin–orbit coupling or phonons, as the bare bands' conductivity masses, averaged over each edge's carriers at 300 K", "program": "The DFT code and BoltzTraP2 26.3.1"}, "notes": ["A carrier's mass is the harmonic mean over directions.", "The distance to the next band is the least at one k-point, among the states within 0.1 eV of the edge.", "A density-of-states mass is that of one band with both spins which would hold as many carriers.", "The moments are held in their order, which a real crystal may have lost at 300 K. Another order, even of nearly the same energy, can halve or double a heavy mass.", "Values are capped at 50 mₑ. A heavier mass is only rough, and the interpolation's noise can make it far too light.", "These masses can depend strongly on the U, and with the same U two codes differed by a quarter in one of our tests. Real carriers in such a crystal may hop as small polarons, which are left out.", "Coordinates of k are in the reciprocal axes of the conventional cell.", "The remaining notes are on the crystal's structure and ground state.", "In our tests on oxides, the gap in r²SCAN with a U missed measured ones by 0.5 eV on average, and was about as often too wide as too narrow.", "r²SCAN+U can choose the wrong magnetic order, or give one to a crystal that really has none."], "caution": "Some of these results are doubtful; see the notes after them.", "values": {"electron_mass_mₑ": 11, "electron_masses_by_direction_mₑ": {"in the ab plane": 7.4, "along c": "over 50"}, "electron_density_of_states_mass_mₑ": 5.2, "effective_density_of_conduction_states_at_300_K_per_cm3": 3e+20, "conduction_bottom_at": "Γ", "distance_to_the_next_conduction_band_of_its_spin_eV": 1.99, "distance_to_the_conduction_bottom_of_the_other_spin_eV": 1.31, "hole_mass_mₑ": 6.1, "hole_masses_by_direction_mₑ": {"in the ab plane": 4.1, "along c": "over 50"}, "hole_density_of_states_mass_mₑ": 8.9, "effective_density_of_valence_states_at_300_K_per_cm3": 6.7e+20, "valence_top_at": "zone-boundary point k = (0, 0.5, 1)", "distance_to_the_next_valence_band_of_its_spin_eV": 0.11, "distance_to_the_valence_top_of_the_other_spin_eV": 1.5}, "structure": {"cell": {"a": 4.805, "c": 23.699}, "sites": [["K", "3a", 0, 0, 0], ["V", "3b", 0, 0, 0.5], ["S", "6c", 0, 0, 0.2381], ["O", "6c", 0, 0, 0.2993], ["O", "18f", 0.0287, 0.3902, 0.8834]], "relaxed_in": "r²SCAN+U (U = 1 eV on V)", "starting_structure": "a calculated one from the Materials Project"}, "ground_state": {"method": "r²SCAN+U", "program": "dft", "energy_above_hull_meV_per_atom": 0, "magnetic_order": "ferromagnetic", "kind_of_order_is_decided_in_this_method": false}, "notes_on_the_results": {"notes": ["Electrons, whose edge lies at Γ: 7.40 mₑ in the ab plane and 260 along c, with a harmonic mean of 10.9. Their density-of-states mass, that of one band with both spins which would hold as many carriers as all their valleys do, is 5.22 mₑ. At the edge's own wavevector, the next band of its spin lies 2.17 eV higher. Among the states within 0.1 eV of the edge, that vertical distance falls to about 1.99 eV. The other spin's edge lies about 1.31 eV higher.", "Holes, whose edge lies at the zone-boundary point k = (0, 0.5, 1): 4.11 mₑ in the ab plane and 360 along c, with a harmonic mean of 6.13. Their density-of-states mass, that of one band with both spins which would hold as many carriers as all their valleys do, is 8.93 mₑ. At the edge's own wavevector, the next band of its spin lies 0.38 eV lower. Among the states within 0.1 eV of the edge, that vertical distance falls to about 0.11 eV. The other spin's edge lies about 1.50 eV lower.", "The gap of these bands, 1.68 eV, is well under HSE06's, 3.36, but HSE06 can overstate the gaps of such compounds, so either may be the nearer.", "The remaining notes are on the crystal's structure and ground state.", "The magnetic order is undecided, since the lowest states are too close to rank with confidence."], "on_the_method": {"known_error": "We have no test on magnets or on bands as narrow as its electrons' and holes', whose masses depend strongly on the functional and the U, and whose real carriers often hop as small polarons."}}, "run_times": {"this_property": ["r²SCAN+U single point with band energies, 5 runs (12 atoms, 256 k-points, spin-polarised): from 6 s (bands at 18 k-points) to 23 s (bands at 320 k-points) on 16 vCPUs (AMD EPYC), summing to 81 s.", "BoltzTraP2, band interpolation and Boltzmann transport (12 atoms, 3 bands, 344 irreducible k-points): 8 s on 4 vCPUs (AMD EPYC).", "Together these used 22 vCPU-minutes."]}}